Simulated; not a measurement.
{"material": "amorphous Er₀.₇Si₀.₃O₁.₆₅ on monolayer WS₂", "family": "amorphous insulators on monolayer channels", "design": {"channel": "WS2", "host": "Er", "guest": "Si", "share": 0.3, "nitrogen": 0}, "what": "one cell of amorphous Er₀.₇Si₀.₃O₁.₆₅", "formula": "Er28O66Si12", "method": "Quenched from the melt with the learned potential PET-MAD, which also gave the vibrations, and relaxed with its cell in r²SCAN (our DFT code). The gap with vibrations is from one snapshot, so its difference from the gap at rest is noisy. A gap is at Γ. It passes over one filled level for every 20 anions, and up to as many empty ones that are spread over fewer than ten atoms. The optical permittivity is from r²SCAN in VASP.", "check_against_measurements": {"summary": "This method failed its check, against 20 barriers for holes by photoemission on MoS₂ and WS₂ of one or more layers. A change of insulator was 1.31 eV off (root mean square), where 0.5 was allowed and predicting no change gives 1.28. The values were 1.0 eV off, and the worst, one each of TiO₂ and ZnO, 2.5 eV. Three changes of channel on silica were 0.95 eV off, against 0.57. Six conduction edges by internal photoemission were from 0.4 eV too low to 1.4 eV too high. These figures are from before hydrogen was tethered to the anions in the melt. The channel's gap, which the barrier for electrons subtracts, is unchecked, as are the density, the permittivity and the bonds.", "properties": {}}, "known_limit": "Where our DFT code holds a lanthanide's 4f shell in the core, it uses pslibrary's PAW files with an added f projector. That projector was set by agreement with VASP, so a repeat in VASP isn't wholly independent.", "caveats": ["The learned potential treated Er as Y. DFT has Er with its 4f shell in the core, so the edges leave out any 4f levels.", "By our own rule, a cell is partly crystallised if its cations' strongest Bragg peak is over half a perfect crystal's. Glassy ones have 0.15 to 0.4 of it, and some lie between.", "The hybrid's gaps of these glasses can miss those of real films by about 2 eV either way. Silica's is 9.9 eV against a measured 8.9 (Afanas'ev and Stesmans, 2000)."], "quench_ps": 13.8, "partly_crystallised": false, "density_g_cm3": 7.13, "optical_permittivity_zz": 3.312, "gap_ev": {"r2scan": 4.454, "hse06": 5.473, "dielectric_dependent_pbe0": 6.698, "dielectric_dependent_pbe0_with_vibrations": 6.444}, "cations": {"Er": {"anions_around": 6.964, "median_bond_angstrom": 2.295}, "Si": {"anions_around": 4.0, "median_bond_angstrom": 1.624}}, "largest_force_left_ev_angstrom": 0.035, "structure_from_learned_potential": {"lattice_angstrom": [[11.454, 0.0, 0.0], [0.0, 11.454, 0.0], [0.0, 0.0, 11.454]], "sites_fractional": [["Si", 0.0799, 0.3254, 0.8599], ["Er", 0.3728, 0.0734, 0.5534], ["Er", 0.5564, 0.7745, 0.7166], ["Si", 0.4061, 0.0703, 0.858], ["O", 0.4597, 0.9704, 0.411], ["Si", 0.3354, 0.5083, 0.5434], ["Si", 0.6097, 0.389, 0.9134], ["Er", 0.7544, 0.3422, 0.154], ["O", 0.6986, 0.5018, 0.9408], ["O", 0.9758, 0.9994, 0.0071], ["O", 0.8732, 0.4772, 0.1592], ["Si", 0.1211, 0.1928, 0.1956], ["O", 0.6362, 0.354, 0.7789], ["Si", 0.8296, 0.6885, 0.3331], ["O", 0.0233, 0.3978, 0.9643], ["O", 0.8437, 0.805, 0.9786], ["O", 0.829, 0.2459, 0.3197], ["O", 0.7487, 0.7068, 0.2125], ["O", 0.9888, 0.3513, 0.7416], ["Er", 0.1101, 0.7995, 0.1982], ["O", 0.3448, 0.1817, 0.3794], ["Er", 0.5916, 0.6086, 0.2767], ["O", 0.3021, 0.863, 0.2298], ["O", 0.7657, 0.0211, 0.89], ["O", 0.9805, 0.9693, 0.2394], ["Si", 0.7698, 0.8764, 0.8813], ["Er", 0.1161, 0.6038, 0.4208], ["Er", 0.6572, 0.105, 0.7177], ["O", 0.9885, 0.1808, 0.141], ["Er", 0.064, 0.483, 0.1362], ["Er", 0.3781, 0.0413, 0.2429], ["O", 0.6372, 0.9348, 0.6266], ["O", 0.2014, 0.3936, 0.8194], ["O", 0.9953, 0.247, 0.5278], ["O", 0.7684, 0.5683, 0.3815], ["O", 0.5173, 0.9495, 0.1369], ["Er", 0.1975, 0.297, 0.4556], ["O", 0.7702, 0.0394, 0.3925], ["O", 0.3715, 0.4383, 0.2212], ["Er", 0.6378, 0.8976, 0.4405], ["Er", 0.8745, 0.7409, 0.6143], ["O", 0.1764, 0.6621, 0.8125], ["O", 0.5097, 0.1821, 0.6337], ["O", 0.817, 0.3721, 0.5977], ["Er", 0.3943, 0.8235, 0.0571], ["Er", 0.8227, 0.6297, 0.0494], ["O", 0.2052, 0.0918, 0.144], ["Er", 0.6013, 0.0928, 0.057], ["O", 0.1941, 0.4732, 0.5589], ["O", 0.2647, 0.2212, 0.6115], ["Er", 0.9632, 0.0783, 0.4171], ["O", 0.4023, 0.7898, 0.6099], ["O", 0.3606, 0.9906, 0.9653], ["O", 0.205, 0.6145, 0.2303], ["O", 0.2694, 0.5176, 0.0407], ["Si", 0.9141, 0.2787, 0.6395], ["Er", 0.3333, 0.5672, 0.8635], ["O", 0.5435, 0.7397, 0.3943], ["O", 0.1809, 0.8377, 0.0234], ["O", 0.9914, 0.933, 0.5313], ["O", 0.3863, 0.5152, 0.6768], ["O", 0.3195, 0.6149, 0.4539], ["O", 0.9613, 0.5667, 0.5447], ["Er", 0.0767, 0.5403, 0.7051], ["O", 0.4316, 0.6496, 0.1541], ["Er", 0.3935, 0.3108, 0.7123], ["Er", 0.3357, 0.3179, 0.0386], ["O", 0.6185, 0.1707, 0.2603], ["O", 0.44, 0.2009, 0.1352], ["O", 0.7914, 0.0817, 0.1575], ["O", 0.8633, 0.8656, 0.7678], ["O", 0.0793, 0.1839, 0.8708], ["Er", 0.9494, 0.0419, 0.8103], ["O", 0.8529, 0.1612, 0.6902], ["Er", 0.8878, 0.4262, 0.4188], ["Er", 0.1733, 0.0258, 0.9662], ["O", 0.1735, 0.3147, 0.1509], ["Er", 0.362, 0.799, 0.4191], ["O", 0.9672, 0.6785, 0.3033], ["Er", 0.032, 0.7639, 0.9027], ["O", 0.1054, 0.9292, 0.8109], ["O", 0.098, 0.7469, 0.609], ["O", 0.0628, 0.4353, 0.3456], ["Er", 0.4748, 0.3084, 0.3119], ["O", 0.9219, 0.6184, 0.7882], ["O", 0.0116, 0.6593, 0.0617], ["Si", 0.1117, 0.8599, 0.5215], ["O", 0.4048, 0.7409, 0.8613], ["O", 0.1453, 0.8023, 0.3958], ["O", 0.5443, 0.0917, 0.8716], ["O", 0.2254, 0.9369, 0.5529], ["Si", 0.9339, 0.048, 0.1316], ["O", 0.6481, 0.2859, 0.0045], ["O", 0.3408, 0.1961, 0.8755], ["Er", 0.2664, 0.8296, 0.7322], ["O", 0.1063, 0.1725, 0.3347], ["O", 0.7039, 0.658, 0.6658], ["Er", 0.7681, 0.5026, 0.7414], ["O", 0.3703, 0.0008, 0.7418], ["O", 0.6203, 0.4219, 0.2509], ["O", 0.6403, 0.8271, 0.8768], ["Si", 0.7475, 0.1327, 0.2922], ["O", 0.8048, 0.7868, 0.4335], ["O", 0.4681, 0.4178, 0.9206], ["Si", 0.3221, 0.5593, 0.1678], ["O", 0.3949, 0.3961, 0.481]]}, "structure_after_r2scan": {"lattice_angstrom": [[11.176, 0.256, 0.391], [0.256, 11.323, -0.115], [0.391, -0.115, 11.202]], "sites_fractional": [["Si", 0.0277, 0.3204, 0.8655], ["Er", 0.3681, 0.0738, 0.5515], ["Er", 0.5652, 0.804, 0.7229], ["Si", 0.4097, 0.0698, 0.8601], ["O", 0.4549, 0.9674, 0.405], ["Si", 0.3296, 0.5055, 0.5493], ["Si", 0.6208, 0.3814, 0.9162], ["Er", 0.8102, 0.3223, 0.128], ["O", 0.6953, 0.5031, 0.9369], ["O", 0.9794, 0.9806, 0.9995], ["O", 0.889, 0.4701, 0.1915], ["Si", 0.1165, 0.1961, 0.1838], ["O", 0.6651, 0.338, 0.7807], ["Si", 0.8366, 0.686, 0.3266], ["O", 0.9456, 0.3811, 0.9759], ["O", 0.836, 0.7943, 0.9882], ["O", 0.8294, 0.2379, 0.3193], ["O", 0.7671, 0.6943, 0.2019], ["O", 0.9513, 0.3577, 0.7412], ["Er", 0.1298, 0.8046, 0.1994], ["O", 0.3432, 0.1827, 0.3766], ["Er", 0.6153, 0.5927, 0.2629], ["O", 0.3158, 0.8625, 0.2209], ["O", 0.7698, 0.0231, 0.9067], ["O", 0.9883, 0.9701, 0.2389], ["Si", 0.7657, 0.8772, 0.8981], ["Er", 0.1111, 0.6124, 0.4401], ["Er", 0.6446, 0.1423, 0.7032], ["O", 0.9865, 0.1745, 0.1254], ["Er", 0.0765, 0.5045, 0.1664], ["Er", 0.3855, 0.0432, 0.2363], ["O", 0.6401, 0.9549, 0.623], ["O", 0.1524, 0.3898, 0.8323], ["O", 0.9935, 0.2564, 0.517], ["O", 0.7672, 0.5765, 0.3904], ["O", 0.539, 0.9521, 0.1356], ["Er", 0.1905, 0.2985, 0.4469], ["O", 0.7721, 0.0355, 0.3988], ["O", 0.3797, 0.4337, 0.2091], ["Er", 0.6329, 0.8963, 0.4377], ["Er", 0.8656, 0.748, 0.6082], ["O", 0.185, 0.6636, 0.8099], ["O", 0.4793, 0.1973, 0.64], ["O", 0.797, 0.373, 0.5802], ["Er", 0.4412, 0.8255, 0.047], ["Er", 0.8477, 0.6051, 0.0243], ["O", 0.2151, 0.0994, 0.1294], ["Er", 0.6171, 0.0947, 0.0468], ["O", 0.1874, 0.4657, 0.5692], ["O", 0.2313, 0.2095, 0.6075], ["Er", 0.9583, 0.0833, 0.4204], ["O", 0.4317, 0.7963, 0.5991], ["O", 0.3708, 0.9875, 0.9701], ["O", 0.2234, 0.6241, 0.2442], ["O", 0.2705, 0.5214, 0.0412], ["Si", 0.8972, 0.283, 0.6289], ["Er", 0.3473, 0.5755, 0.8677], ["O", 0.5494, 0.7372, 0.3709], ["O", 0.1815, 0.8446, 0.0172], ["O", 0.9939, 0.9598, 0.5605], ["O", 0.3739, 0.4982, 0.6856], ["O", 0.307, 0.6282, 0.4836], ["O", 0.9479, 0.5694, 0.57], ["Er", 0.0718, 0.5431, 0.7234], ["O", 0.4519, 0.6419, 0.1349], ["Er", 0.3287, 0.3046, 0.7206], ["Er", 0.3394, 0.315, 0.0433], ["O", 0.6038, 0.1495, 0.286], ["O", 0.4511, 0.2002, 0.1303], ["O", 0.7906, 0.0785, 0.1577], ["O", 0.8581, 0.8583, 0.7737], ["O", 0.0454, 0.1779, 0.8633], ["Er", 0.9462, 0.0317, 0.7837], ["O", 0.8472, 0.157, 0.6702], ["Er", 0.8819, 0.423, 0.4016], ["Er", 0.174, 0.0267, 0.9534], ["O", 0.1579, 0.3225, 0.1377], ["Er", 0.3683, 0.7966, 0.4107], ["O", 0.9816, 0.6662, 0.3042], ["Er", 0.0363, 0.7789, 0.9158], ["O", 0.1135, 0.9277, 0.7988], ["O", 0.0823, 0.7488, 0.6105], ["O", 0.0738, 0.4431, 0.3568], ["Er", 0.486, 0.3084, 0.3046], ["O", 0.9147, 0.6062, 0.8279], ["O", 0.0265, 0.6564, 0.062], ["Si", 0.1092, 0.8683, 0.5341], ["O", 0.4151, 0.7433, 0.8541], ["O", 0.1349, 0.8149, 0.3992], ["O", 0.5452, 0.1081, 0.8674], ["O", 0.2351, 0.9253, 0.5585], ["Si", 0.9358, 0.0378, 0.127], ["O", 0.6679, 0.2836, 0.0098], ["O", 0.3183, 0.1888, 0.8811], ["Er", 0.2783, 0.8221, 0.726], ["O", 0.098, 0.1788, 0.3251], ["O", 0.7048, 0.6708, 0.6773], ["Er", 0.7743, 0.5057, 0.7372], ["O", 0.3768, 0.9951, 0.7437], ["O", 0.6465, 0.4027, 0.2458], ["O", 0.6259, 0.8455, 0.9021], ["Si", 0.7414, 0.1291, 0.2994], ["O", 0.8115, 0.7937, 0.4269], ["O", 0.4728, 0.4073, 0.9224], ["Si", 0.3371, 0.5613, 0.1617], ["O", 0.3923, 0.4007, 0.4662]]}, "run_times": ["r²SCAN and HSE06 on the channel in our DFT code, 2 runs (3 to 12 atoms): 22 to 28 s each on 16 vCPUs (AMD EPYC, Intel Xeon).", "melt, quench and vibrations of the glass with PET-MAD, 6 runs (106 atoms): 1,964 to 2,140 s each on 4 vCPUs (AMD EPYC).", "r²SCAN relaxation of the glass in our DFT code, 6 runs (106 atoms): 131 to 493 s each on 16 vCPUs (AMD EPYC, Intel Xeon).", "levels of the glass in our DFT code, once with HSE06 and twice with dielectric-dependent PBE0, 6 runs (106 atoms): 230 to 406 s each on 16 vCPUs (AMD EPYC, Intel Xeon).", "melt and quench of the film with PET-MAD, 16 runs (126 atoms): 1,386 to 2,159 s each on 4 vCPUs (AMD EPYC).", "relaxation of the sheet on the film with PET-MAD and D3, 16 runs (162 atoms): 389 to 537 s each on 4 vCPUs (AMD EPYC).", "r²SCAN+rVV10 relaxation of the stack in our DFT code, 16 runs (162 atoms): 60 to 355 s each on 16 vCPUs (AMD EPYC, Intel Xeon)."]}